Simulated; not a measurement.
{"step": "CCCHCC* → CHCC* + C2*", "face": "ScSi(010)", "about": "Part of a network of reactions for the thermal atomic layer deposition of ScSi on itself. The slab was cut from the crystal at rev-vdW-DF2's lattice (a = 3.975, b = 9.870, c = 3.658 Å), and is 7.6 Å thick, with its lowest 50% of atoms held and Sc and Si outermost. In rev-vdW-DF2 it had the lowest surface energy of 26 endings of 9 low-index faces that aren't polar, each in its smallest cell, at chemical potentials midway between those of the film's equilibria with its two neighbouring solids. In rev-vdW-DF2's tests of this slab with Cl, CO and an adatom, a finer k-mesh than the energies' moved an energy of adsorption by up to 0.01 eV (0.6%), a wider cell (where the site was the same) by 0.007 eV (0.3%), and more held layers by 0.02 eV (1.1%), where the percentages are of those energies' mean size. Its low work function can bring the program's warning of density in the vacuum, but 7.5 Å more vacuum moved the energies of HN(CH₃)₂, CH₃ and Br by at most 0.001 eV (0.1% of their binding).", "method": "Plane-wave PAW DFT in our DFT code. rev-vdW-DF2 made the structures and vibrations, from starts that learned potentials proposed, and r²SCAN+rVV10, optB88-vdW and RPBE are single points on those structures. optB88-vdW is close kin to rev-vdW-DF2, so their agreement shows little, and RPBE has no dispersion, so it binds large fragments too weakly. A star marks what is adsorbed. Each fragment is alone in its cell on a clean face, where a film that grows is crowded and rough. Energies are electronic, with no zero-point energy unless they say so. The slab is Sc32Si32, with its lowest 32 atoms held, in a cell of 1.16 nm² by 25 Å, with a dipole correction. Its k-mesh is 2×2 shifted for structures and 3×3 for energies, which are extrapolated from a Gaussian smearing of 0.2 eV. Each energy had a search for lower electronic states. rev-vdW-DF2's also tested for a magnet, and the other methods have spin only where it found one. Wavenumbers are with the slab held still, so by the reduced mass the stretch of a bond to one of its atoms is too low, by up to about half where that atom is much the lighter. Reactants and products are each at their lowest found, and apart, from runs that aren't among those timed here. Atoms count as bonded within 1.22 times the sum of their covalent radii plus 0.1 Å, and hollows of different stacking aren't told apart.", "search": "The learned potential PET-MAD began 18 scans and 40 guesses with the bonds half made, and refined the lowest, which it also tried at 24 other places. Another learned potential climbed from 32 copies of the lowest tops. DFT tried 4 of the lowest paths, and a lower one may exist. Moves between sites and conformers are taken to be faster than the step. One calculator jumped between all these structures, which is the likely cause of any warning on its trajectory's energy.", "known_errors": ["Against 15 barriers of small molecules on Ru, Rh, Ir and NiAl, derived from measurements (three are those of functionals that match molecular beams, one of them RPBE), the mean absolute error was 0.41 eV (46% of the mean size) in rev-vdW-DF2, 0.50 (55%) in r²SCAN+rVV10, 0.35 (39%) in optB88-vdW and 0.16 (18%) in RPBE. On average rev-vdW-DF2 put the 7 from the gas 0.56 eV (77%) too low, the 5 splittings on the surface 0.29 eV (31%) too low and the 3 recombinations 0.28 eV (22%) too high. In rev-vdW-DF2, 29 differences between them of over 0.2 eV (0.87 on average) were 58% off, and 86% had the right sign. So rev-vdW-DF2 missed our pass mark (0.2 eV and 25%, with differences under 50% off and 85% right in sign). RPBE met it. Trends between faces are barely tested. No measured case had a halogen, a precursor or a large ligand, or was on Mo or a silicide.", "A random 162 steps were searched again on PET-MAD alone, about three times as hard and from another seed. In rev-vdW-DF2 its top was over 0.1 eV lower (about 14% of a typical barrier) in 24, and that much higher in 11. Only 10 of the lower ones were converged saddles that lead to the products, and those were at most 0.5 eV lower.", "As a test of the program alone, VASP made r²SCAN+rVV10 single points on the same structures for 1099 steps of smaller fragments without spin. Its barriers differed from our DFT code's by a mean 0.004 eV (0.6% of their mean size), and by at most 0.03."], "outcome": "The top is a saddle that was converged on DFT's forces, with a negative curvature along its mode. DFT relaxations from its two sides gave the structures before and after it. Those could stop at 0.05 eV/Å, so either may be a shelf and no true minimum.", "top_above_the_reactants_eV": {"rev-vdW-DF2": 1.14, "r²SCAN+rVV10": 1.15, "optB88-vdW": 1.2, "RPBE": 1.33, "range": "0.19 eV, 16% of their mean size (0.06 eV without RPBE)"}, "reaction_energy_eV": {"rev-vdW-DF2": -0.17, "r²SCAN+rVV10": -0.28, "optB88-vdW": -0.17, "RPBE": -0.07, "range": "0.21 eV, 122% of their mean size (0.11 eV without RPBE)", "signs": "agree"}, "rates": {"about": "By transition-state theory, at kT/h over the highest in free energy of the top and the two sides, with no tunnelling, diffusion or count of equivalent paths. Where two fragments meet, a constant is per site, and is to be multiplied by both coverages. The adsorbate's atoms vibrate harmonically on a rigid slab, with imaginary modes and those under 50 cm⁻¹ raised to that, which understates the entropy of what is loosely bound.", "°C": [200, 300, 400], "forward": {"rev-vdW-DF2_zero_point_change_to_the_top_eV": -0.09, "rev-vdW-DF2_prefactor_over_the_top_at_300_°C_per_s": "8.4e+12", "log10_rate_constant_per_s": {"rev-vdW-DF2": [1.6, 3.6, 5.1], "r²SCAN+rVV10": [1.6, 3.6, 5.0], "optB88-vdW": [1.0, 3.1, 4.6], "RPBE": [-0.4, 2.0, 3.7], "range": [2.0, 1.6, 1.4], "range_without_RPBE": [0.6, 0.5, 0.5]}}, "backward": {"rev-vdW-DF2_zero_point_change_to_the_top_eV": 0.0, "rev-vdW-DF2_prefactor_over_the_top_at_300_°C_per_s": "2.5e+12", "log10_rate_constant_per_s": {"rev-vdW-DF2": [-1.6, 0.9, 2.6], "r²SCAN+rVV10": [-2.8, -0.2, 1.7], "optB88-vdW": [-2.2, 0.3, 2.1], "RPBE": [-2.6, 0.0, 1.9], "range": [1.2, 1.1, 0.9], "range_without_RPBE": [1.2, 1.1, 0.9]}}}, "in_rev-vdW-DF2": {"apart": {"CCCHCC*": "C to 2 Sc and 1 Si; C to 2 Sc (×2); C to 1 Sc (×2)", "C2*": "C to 2 Sc and 1 Si (×2)", "CHCC*": "C to 2 Sc and 1 Si; C to 2 Sc (×2)"}, "along_the_path": {"before": {"eV_against_the_top_on_the_structures_mesh": -0.24, "parting_C3–C5_Å": 1.46, "bonded": "C to 2 Sc and 1 Si (×3); C to 1 Sc; C to 2 Sc"}, "top": {"eV_against_the_top_on_the_structures_mesh": 0.0, "parting_C3–C5_Å": 1.84, "bonded": "C to 2 Sc and 1 Si (×3); C to 2 Sc (×2)"}, "after": {"eV_against_the_top_on_the_structures_mesh": -0.55, "parting_C3–C5_Å": 2.82, "bonded": "C to 2 Sc and 1 Si (×3); C to 2 Sc (×2)"}}, "at_the_top": {"bonds_to_the_slab_Å": {"C1–Si(s)": [1.95], "C1–Sc(s)": [2.24, 2.56], "C2–Sc(s)": [2.38, 2.79], "C3–Sc(s)": [2.5, 2.53], "C5–Si(s)": [1.99], "C5–Sc(s)": [2.19, 2.79], "C6–Si(s)": [1.99], "C6–Sc(s)": [2.2, 2.47]}, "own_bonds_Å": {"C1–C2": 1.34, "C2–C3": 1.33, "C3–H4": 1.09, "C3–C5": 1.84, "C5–C6": 1.36}, "bader_charge_e": -3.67, "bader_charges_e": {"C1": -1.09, "C2": -0.47, "C3": -0.26, "H4": 0.09, "C5": -0.87, "C6": -1.07}, "work_function_eV": {"clean": 2.93, "with_it": 3.31}, "d_band_centre_of_the_bonded_atoms_when_clean_eV": 1.38, "largest_move_of_a_slab_atom_Å": 0.37, "wavenumbers_cm-1": "318i 150 185 202 285 318 390 411 420 472 507 544 590 1029 1088 1300 1620 3102", "structure_Å": "C1 0.00 0.00 1.07; C2 -1.07 0.45 1.75; C3 -2.18 1.14 2.02; H4 -2.73 1.20 2.96; C5 -2.80 2.62 1.12; C6 -4.15 2.82 1.08; Si(s) -0.55 -0.22 -0.78; Sc(s) -0.81 2.29 0.27; Sc(s) 2.01 -0.17 0.09; Sc(s) -3.26 -0.12 0.11; Si(s) -3.47 2.48 -0.75; Sc(s) -3.73 5.05 0.11; Sc(s) -6.10 2.55 0.11"}}, "run_times": ["a search for a fragment's poses with the learned potential PET-MAD (70 atoms): 482 s on 16 vCPUs (AMD EPYC).", "a search for a step's saddles with the learned potential PET-MAD (70 atoms): 1,259 s on 16 vCPUs (Intel Xeon).", "rev-vdW-DF2 search for a saddle and its ends in our DFT code, with the learned potential PET-MAD choosing the steps, 2 runs (70 atoms): 416 to 1,078 s each on 16 vCPUs (AMD EPYC, Intel Xeon).", "rev-vdW-DF2 relaxation of a slab in our DFT code (64 atoms): 66 s on 16 vCPUs (Intel Xeon).", "rev-vdW-DF2 single point on a slab in our DFT code, with a search for lower electronic states, 3 runs (64 to 70 atoms): 26 to 242 s each on 16 vCPUs (AMD EPYC, Intel Xeon).", "r²SCAN+rVV10 single point on a slab in our DFT code, with a search for lower electronic states, 2 runs (64 to 70 atoms): 99 to 241 s each on 16 vCPUs (AMD EPYC, Intel Xeon).", "optB88-vdW single point on a slab in our DFT code, with a search for lower electronic states, 2 runs (64 to 70 atoms): 34 to 73 s each on 16 vCPUs (AMD EPYC, Intel Xeon).", "RPBE single point on a slab in our DFT code, with a search for lower electronic states, 2 runs (64 to 70 atoms): 27 to 48 s each on 16 vCPUs (AMD EPYC, Intel Xeon).", "searches for saddles and their ends with a learned potential, and not DFT (70 atoms): 22 s on one shared H100.", "rev-vdW-DF2 force constants of an adsorbate by finite differences in our DFT code (70 atoms): 592 s on 16 vCPUs (AMD EPYC)."]}